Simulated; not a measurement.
{"formula": "Ba3MgNb2O9", "space_group": "P-3m1", "property": "the electronic and static permittivities, Born charges and optical vibrations at Γ", "method": {"name": "the dielectric response, starting from the crystal as relaxed in r²SCAN+D3", "program": "our DFT code", "run_in": "r²SCAN+D3", "as_run": ["Our DFT code calculated the response to a field and the vibrations at Γ by perturbation theory in r²SCAN+D3, for the relaxed crystal. The k-mesh may be coarse for the vibrations. It wasn't refined further, since a small error in their forces would change the static permittivity by under 4%."], "by_quantity": ["birefringence: r²SCAN+D3, of the electrons alone, at long wavelengths; in size", "refractive index: r²SCAN+D3, of the electrons alone, at long wavelengths"], "in_general": "Perturbation theory gives the electronic permittivity and, except in most magnets, the Born charges. Where it can't take the ground state's functional, another stands in. Harmonic vibrations give the ions' part. Against measurements, r²SCAN's electronic permittivity was typically 5% off (HSE06's 2%), at worst 31% high or 66% low, and the top frequency 3%. Across 120 crystals, r²SCAN's static permittivity was typically 4% off below 20, and 21% above. Our DFT code gives the electrons' response and force constants. A repeat uses VASP. Our own scripts take slopes where runs give only forces or Berry phases, impose symmetry and sum rules, find the modes, and apply Gonze and Lee's formulas."}, "caution": "Some of these results are doubtful; see the notes after them.", "values": {"electronic_permittivity": 4.5, "static_permittivity": 35.8, "refractive_index": 2.121, "birefringence": 0.032, "lowest_optical_vibration_at_Γ_in_cm⁻¹": 102, "highest_vibration_at_Γ_without_the_longitudinal_shift_in_cm⁻¹": 796, "highest_vibration_at_Γ_with_the_longitudinal_shift_in_cm⁻¹": 799}, "structure": {"cell": {"a": 5.765, "c": 7.076}, "sites": [["Ba", "1a", 0, 0, 0], ["Ba", "2d", "1/3", "2/3", 0.3334], ["Mg", "1b", 0, 0, 0.5], ["Nb", "2d", "1/3", "2/3", 0.821], ["O", "3e", 0.5, 0, 0], ["O", "6i", 0.1715, 0.8285, 0.6741]], "relaxed_in": "r²SCAN+D3", "starting_structure": "a measured one from the Crystallography Open Database"}, "notes_on_the_results": {"notes": ["Our DFT code calculated the response to a field and the vibrations at Γ by perturbation theory in r²SCAN+D3, for the relaxed crystal. The k-mesh may be coarse for the vibrations. It wasn't refined further, since a small error in their forces would change the static permittivity by under 4%.", "Electronic permittivity ε∞, with the ions held: 4.54 in the plane of a and b and 4.41 along c, with a mean of 4.50. Well below the gap and above the vibrations, the mean gives a refractive index of 2.121, and the birefringence is 0.032, with the lower index for a field along c.", "Born charges in e, as means over directions: Ba1 +2.72 (principal values +2.04, +3.06 and +3.06), Ba2 +2.78 (principal values +2.62, +2.62 and +3.11), Mg +2.85, Nb +6.56, O1 −2.96 (principal values −5.17, −1.88 and −1.82), O2 −2.57 (principal values −3.65, −2.03 and −2.02).", "Static permittivity, with the ions free and the cell held: 41.0 in the plane of a and b and 25.6 along c, with a mean of 35.8. Of the 31.3 that the ions add to the mean, 11.2 comes from the vibration at 205 cm⁻¹ (kinetic energy 58% O and 38% Nb), 9.36 from that at 144 cm⁻¹ (44% Ba, 41% O and 14% Nb) and 3.43 from that at 282 cm⁻¹ (45% O, 32% Mg and 22% Nb). The lowest vibration that adds 0.1 or more is at 102 cm⁻¹ (95% Ba), and adds 0.63. The polar vibrations' mean frequency, weighted by what each adds and taken over inverse squares, is 174 cm⁻¹.", "Optical vibrations at Γ, without the longitudinal shift, run from 102 to 796 cm⁻¹, and number 42. The lowest one's kinetic energy is 95% Ba, and the highest one's 99% O. With the field that a long polar wave brings, the highest frequency in any direction is 799 cm⁻¹."]}, "run_times": {"this_calculation": ["Our DFT code, r²SCAN+D3 DFPT Γ-point phonons, permittivity and Born charges with their ground state (15 atoms, 4×4×4 k-mesh, 4×4×4 k-mesh for the density and further k-points of its own for the field's response): 43 s on 16 vCPUs (Intel Xeon)."]}}